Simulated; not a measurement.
{"formula": "Na2Ti3Cl8", "space_group": "C2/m", "property": "Bader charges", "method": {"name": "r²SCAN+U (U = 1.4 eV on Ti), with Bader's analysis of the density", "program": "our DFT code", "known_error": "In our tests on over 100 crystals, our DFT code's and VASP's mean charges of an element differed by 0.01 e in the median, and by about 0.3 e at most, in perchlorates, where our DFT code's match a calculation with all the electrons."}, "notes": ["A Bader charge is not an oxidation state: in a salt it's usually smaller, and in an alloy it also counts how the atoms share the space.", "Our own script averages the atoms' charges, and gives any maximum of the density on a bond between two like atoms of a non-metal or metalloid to those atoms.", "The remaining notes are on the crystal's structure and ground state.", "In our tests on five chlorides and bromides, the gap in r²SCAN with a U was up to 1.5 eV too narrow.", "r²SCAN+U can choose the wrong magnetic order, or give one to a crystal that really has none.", "With a U, an order of the d orbitals can distort a crystal far more than it really does."], "caution": "The crystal's structure or ground state is in some doubt; see the notes after the results.", "structure": {"cell": {"a": 12.961, "b": 7.519, "c": 7.844, "beta": 123.49}, "sites": [["Na", "4i", 0.3412, 0, 0.5262], ["Ti", "2a", 0, 0, 0], ["Ti", "4e", 0.25, 0.25, 0], ["Cl", "4i", 0.0959, 0, 0.7859], ["Cl", "4i", 0.3994, 0, 0.2211], ["Cl", "8j", 0.1605, 0.2384, 0.2216]], "relaxed_in": "r²SCAN+U (U = 1.4 eV on Ti)", "starting_structure": "a measured one from the Crystallography Open Database"}, "values": {"mean_charges_e": {"Na": 0.89, "Ti": 1.54, "Cl": -0.8}, "mean_basin_volumes_Å3": {"Na": 9.8, "Ti": 12.0, "Cl": 31.4}}, "ground_state": {"method": "r²SCAN+U", "program": "our DFT code", "energy_above_hull_meV_per_atom": 3, "magnetic_order": "ferrimagnetic", "kind_of_order_is_decided_in_this_method": false}, "notes_on_the_results": {"notes": ["The basins leave out 4% of the cell, where the density is under 0.001 electrons per bohr³.", "The remaining notes are on the crystal's structure and ground state.", "Its volume ends 11% larger than in the measured structure from which it began, which is beyond the usual error.", "The crystal's structure is within 0.1 Å of space group R-3m.", "The crystal's relaxation began in space group R3m with 13 atoms in the primitive cell, and didn't keep that symmetry.", "The magnetic order is undecided, since the lowest states are too close to rank with confidence."]}, "run_times": {"this_property": ["Our DFT code, r²SCAN+U single point with Bader charges (13 atoms, 5×5×5 k-mesh, spin-polarised): 28 s on 16 vCPUs (AMD EPYC)."]}}